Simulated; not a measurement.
{"material": "amorphous Ge₃₄As₂₆Se₃₁Te₉", "family": "infrared chalcogenide glasses", "design": {"base": "Ge", "second": "Se", "second_percent": 31, "third": "As", "third_percent": 26, "fourth": "Te", "fourth_percent": 9}, "nominal_atomic_percent": {"As": 26.0, "Ge": 34.0, "Se": 31.0, "Te": 9.0}, "method": "One cell of this glass, which learned potentials quenched from the melt and DFT then relaxed. One cell's values scatter about the glass's. The melts were cooled under a load, which was chosen to bring six trial glasses near their measured densities. So fast a quench leaves more disorder than a real glass has, and the composition may really crystallise or unmix. VASP then calculated the cells in r²SCAN+rVV10 at one k-point, without spin. A cell counts as relaxed if no force is over 0.15 eV/Å. A learned potential proposes how the ions follow a strain or a field, and directions in which it slides are pinned. That can leave one cell's modulus a fifth too high. The moduli are Voigt's averages, an upper bound. Neighbours are counted within 0.4 Å of the sum of their covalent radii but not across four-membered rings, and their means are over the atoms. The mean bond length averages each kind of bond's median. The formation energy is from the elements' crystals and molecules, whose runs had their own cutoff and k-meshes, with no correction. The electrons' responses are plain r²SCAN's. The spectrum is of independent electrons on a finer mesh, with the empty bands raised by HSE06's shift. Tauc's line is fitted where α is 100,000 to 400,000 per cm. The index is at 1550 nm, from that spectrum alone. The index leaves out the defects' absorption, below the Tauc gap or under 0.25 eV in r²SCAN. A nearly gapless cell's index can be a fifth from the others'.", "check_against_measurements": {"summary": "Against measurements on chalcogenide films and glasses, this method's mean error, and its root-mean-square error in a change, were: density 3% low and 4% (32 cases, and 1 with no value); Young's modulus 14% low and 20% (32 cases); index 7% high and 11% (18 cases); dielectric constant κ 4% high and 24% (8 cases, and 2 with no value); Tauc gap 22% low and 29% (27 cases). Over amorphous materials of all sorts, they were 1% high and 2% for 50 bond lengths, and 1% high and 13% for 53 coordination numbers. Between like materials the Tauc gap did no better than predicting no change. There were too few cases to judge dielectric constant κ. No formation energy or thermal conductivity was compared.", "properties": {"density": {"bar": "met", "least_change_taken_as_resolved": "10%"}, "Young's modulus": {"bar": "missed, with an error in a change of 20%, against a bar of 13% and 44% for predicting no change", "least_change_taken_as_resolved": "22%"}, "refractive index": {"bar": "missed, with an error in a change of 11%, against a bar of 3.5% and 22% for predicting no change", "least_change_taken_as_resolved": "13%"}, "mean bond length": {"bar": "missed, with an error in a change of 2.7% among films, against a bar of 2% and 22% for predicting no change", "least_change_taken_as_resolved": "4%"}, "mean coordination number": {"bar": "missed, with an error in a change of 13% (15% among films), against a bar of 10% and 69% for predicting no change", "least_change_taken_as_resolved": "17%"}}, "failed": {"Tauc gap, between like materials": "an error in a change of 29%, against a bar of 9% and 24% for predicting no change"}}, "atoms_in_the_cell": {"As": 26, "Ge": 34, "Se": 31, "Te": 9}, "density_g_per_cm3": 4.909, "youngs_modulus_gpa": 29.379, "mean_coordination": 2.94, "mean_bond_length_angstrom": 2.488, "formation_energy_ev_per_atom": -0.04, "bulk_modulus_gpa": 21.383, "shear_modulus_gpa": 11.557, "failures": [], "structure_from_the_learned_potential": {"cubic_cell_side_angstrom": 13.97, "positions_angstrom": {"As": [[6.435, 0.158, 0.507], [3.749, 2.42, 2.504], [4.779, 0.102, 2.38], [9.807, 3.032, 10.248], [10.126, 1.672, 8.185], [11.306, 3.522, 7.116], [13.053, 2.218, 5.995], [4.833, 2.115, 9.097], [6.902, 2.248, 7.693], [9.512, 0.111, 12.899], [11.583, 1.769, 11.449], [2.226, 4.043, 6.355], [3.736, 10.703, 4.981], [1.082, 10.284, 11.324], [0.23, 2.134, 8.183], [5.531, 5.678, 0.734], [6.39, 1.771, 11.009], [13.575, 9.701, 13.207], [7.25, 13.755, 7.857], [13.628, 9.432, 5.745], [10.962, 9.489, 3.66], [10.256, 11.84, 12.33], [10.793, 8.949, 1.218], [7.312, 10.695, 5.579], [6.277, 0.005, 4.359], [4.043, 4.476, 9.121]], "Ge": [[12.136, 12.091, 6.674], [7.523, 2.242, 1.171], [4.834, 0.885, 12.739], [4.596, 5.956, 11.109], [4.352, 13.0, 5.596], [12.239, 1.004, 9.204], [11.238, 5.005, 9.904], [12.484, 11.91, 13.425], [4.449, 9.969, 7.382], [7.881, 5.632, 13.835], [13.724, 13.862, 3.02], [13.288, 7.003, 0.873], [1.031, 9.215, 7.811], [13.492, 3.475, 12.127], [10.093, 8.171, 10.829], [5.899, 2.189, 5.48], [2.899, 8.756, 12.066], [1.898, 13.943, 0.02], [10.773, 5.889, 4.784], [1.281, 10.032, 0.985], [9.185, 10.523, 0.222], [5.844, 3.726, 2.232], [3.62, 6.049, 6.113], [1.913, 13.311, 10.668], [9.348, 7.878, 4.6], [3.037, 2.499, 13.495], [3.527, 2.465, 5.003], [1.044, 3.166, 2.67], [9.336, 11.267, 4.192], [9.416, 6.914, 1.346], [1.591, 6.478, 3.547], [6.909, 8.984, 11.519], [9.902, 13.792, 1.282], [0.239, 4.238, 4.895]], "Se": [[13.572, 1.792, 1.374], [8.098, 8.59, 6.464], [4.748, 9.385, 10.654], [7.744, 7.248, 2.991], [0.157, 11.806, 5.407], [3.63, 12.706, 12.46], [10.396, 6.881, 8.728], [12.493, 12.604, 8.985], [9.287, 1.592, 2.728], [4.967, 12.918, 7.927], [11.956, 12.459, 1.816], [6.964, 9.774, 13.77], [3.979, 6.948, 3.965], [8.352, 11.993, 2.068], [9.642, 3.931, 5.477], [13.863, 13.64, 12.458], [8.363, 9.868, 9.943], [3.43, 9.256, 0.389], [0.398, 8.625, 2.719], [5.781, 10.215, 3.81], [2.903, 7.681, 7.775], [8.798, 3.462, 13.536], [5.518, 5.509, 7.483], [6.667, 4.19, 4.386], [11.517, 9.793, 6.886], [1.623, 12.295, 1.91], [2.392, 11.086, 8.284], [5.023, 4.176, 12.849], [2.379, 0.429, 5.423], [2.277, 6.515, 11.71], [7.484, 13.717, 10.242]], "Te": [[12.907, 6.267, 6.172], [13.563, 8.672, 9.922], [7.824, 6.492, 11.355], [10.42, 13.438, 5.232], [11.372, 5.316, 2.261], [13.805, 4.464, 9.507], [11.694, 5.677, 12.407], [2.153, 2.099, 10.973], [1.546, 5.275, 1.106]]}}, "structure_relaxed_by_dft": {"cubic_cell_side_angstrom": 13.943, "positions_angstrom": {"As": [[6.468, 0.058, 0.478], [3.723, 2.331, 2.508], [4.76, 0.053, 2.357], [9.967, 3.153, 10.394], [10.145, 1.69, 8.366], [11.27, 3.526, 7.207], [13.007, 2.228, 6.061], [4.808, 2.051, 9.022], [6.898, 2.231, 7.683], [9.378, 0.009, 12.876], [11.799, 1.958, 11.585], [2.166, 4.033, 6.295], [3.713, 10.597, 4.938], [1.058, 10.263, 11.298], [0.313, 2.208, 8.178], [5.56, 5.611, 0.676], [6.381, 1.751, 10.948], [13.545, 9.639, 13.204], [7.228, 13.684, 7.867], [13.322, 9.422, 5.674], [10.901, 9.453, 3.69], [10.169, 11.773, 12.303], [10.796, 8.904, 1.261], [7.288, 10.629, 5.594], [6.242, 13.879, 4.351], [4.015, 4.409, 9.103]], "Ge": [[12.066, 12.232, 6.72], [7.501, 2.193, 1.118], [4.858, 0.885, 12.726], [4.656, 5.984, 11.009], [4.31, 12.903, 5.577], [12.331, 1.148, 9.33], [11.391, 5.111, 9.849], [12.42, 11.856, 13.395], [4.406, 9.847, 7.342], [7.907, 5.598, 13.726], [13.665, 0.071, 2.889], [13.239, 6.975, 0.936], [0.932, 9.209, 7.665], [13.696, 3.67, 12.043], [10.091, 8.22, 10.883], [5.885, 2.139, 5.455], [2.892, 8.749, 12.037], [1.948, 13.887, 13.914], [10.756, 5.849, 4.788], [1.263, 10.051, 1.021], [9.141, 10.441, 0.247], [5.811, 3.638, 2.185], [3.601, 6.0, 6.059], [1.884, 13.202, 10.624], [9.288, 7.804, 4.579], [3.081, 2.536, 13.495], [3.505, 2.419, 5.013], [0.883, 3.062, 2.657], [9.304, 11.258, 4.215], [9.439, 6.849, 1.301], [1.616, 6.461, 3.554], [6.916, 8.974, 11.452], [9.888, 13.742, 1.246], [0.145, 4.251, 4.833]], "Se": [[13.256, 1.9, 1.231], [7.992, 8.478, 6.423], [4.738, 9.383, 10.605], [7.731, 7.189, 2.915], [13.895, 11.805, 5.26], [3.647, 12.668, 12.409], [10.533, 7.021, 8.73], [12.65, 12.711, 9.0], [9.234, 1.542, 2.716], [4.947, 12.828, 7.917], [11.921, 12.438, 1.828], [6.953, 9.571, 13.767], [4.001, 6.939, 3.937], [8.305, 11.923, 2.064], [9.619, 3.89, 5.534], [13.819, 13.602, 12.465], [8.395, 9.943, 9.939], [3.409, 9.288, 0.39], [0.491, 8.634, 2.82], [5.791, 10.181, 3.775], [2.822, 7.673, 7.687], [8.857, 3.429, 13.514], [5.472, 5.522, 7.486], [6.738, 4.088, 4.312], [11.317, 9.968, 6.976], [1.652, 12.297, 1.914], [2.334, 11.052, 8.157], [5.077, 4.164, 12.73], [2.354, 0.377, 5.429], [2.326, 6.499, 11.732], [7.357, 13.559, 10.262]], "Te": [[12.866, 6.286, 6.207], [13.511, 8.688, 9.845], [7.835, 6.482, 11.23], [10.265, 13.509, 5.308], [11.372, 5.228, 2.25], [0.044, 4.617, 9.417], [11.781, 5.797, 12.422], [2.076, 2.01, 11.043], [1.532, 5.206, 1.135]]}}, "run_times": ["melt and quench on a learned NEP in LAMMPS, and an anneal on PET-MAD-S 1.6, 6 runs (100 atoms): 1,273 to 1,375 s each on 4 vCPUs (AMD EPYC, Intel Xeon).", "r²SCAN+rVV10 relaxation in VASP, 6 runs (100 atoms): 599 to 1,976 s each on 16 vCPUs (AMD EPYC).", "r²SCAN response to a field in VASP, 4 runs (100 atoms): 1,107 to 2,864 s each on 16 vCPUs (AMD EPYC, Intel Xeon).", "r²SCAN+rVV10 force constants in VASP, 4 runs (100 atoms): 442 to 902 s each on 16 vCPUs (AMD EPYC, Intel Xeon).", "r²SCAN+rVV10 elastic constants in VASP, 6 runs (100 atoms): 671 to 1,324 s each on 16 vCPUs (AMD EPYC, Intel Xeon).", "HSE06 levels in VASP, 4 runs (100 atoms): 121 to 235 s each on 16 vCPUs (AMD EPYC, Intel Xeon).", "r²SCAN optical spectrum in VASP, 4 runs (100 atoms): 538 to 773 s each on 16 vCPUs (AMD EPYC)."]}